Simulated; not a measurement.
{"formula": "La8CuAg2", "space_group": "C2/m", "property": "plasma frequency and Fermi velocity", "method": {"name": "r²SCAN", "program": "The DFT code and BoltzTraP2 26.3.1", "known_error": "In our tests on 28 metals, its plasma frequencies missed the measured ones by 13% in the median and were mostly too high, most of all in the magnets Fe and FeSn, at 1.7 and 2.6 times the measured."}, "notes": ["BoltzTraP2 interpolated the bands from 4016 irreducible k-points. The sums over the Fermi surface are at 300 K, without spin–orbit coupling. The plasma frequency is Drude's, unscreened. All electrons are taken to have one mean free path λ, which isn't calculated. Correlations that make electrons heavier are left out."], "structure": {"cell": {"a": 19.062, "b": 5.363, "c": 7.071, "beta": 109.89}, "sites": [["La", "4i", 0.0874, 0, 0.4596], ["La", "4i", 0.1666, 0, 0.0087], ["La", "4i", 0.2978, 0, 0.6744], ["La", "4i", 0.4811, 0, 0.2071], ["Cu", "2a", 0, 0, 0], ["Ag", "4i", 0.3302, 0, 0.2697]], "relaxed_in": "r²SCAN", "starting_structure": "a calculated one from the Alexandria database"}, "values": {"plasma_frequency_eV": 2.36, "rms_fermi_velocity_1e5_m_per_s": 2.71, "resistivity_times_mean_free_path_1e-16_ohm_m2": 25.6, "lowest_plasma_frequency_eV": 2.15, "highest_plasma_frequency_eV": 2.65, "resistivity_times_mean_free_path_along_best_axis_1e-16_ohm_m2": 21.3, "resistivity_times_mean_free_path_along_worst_axis_1e-16_ohm_m2": 29.3}, "ground_state": {"method": "r²SCAN", "program": "dft", "energy_above_hull_meV_per_atom": 12, "magnetic_order": "none"}, "notes_on_the_results": {"notes": ["The plasma frequency is 2.65 eV along c, 2.24 along b and 2.15 normal to the bc plane, with a root mean square of 2.36. On their own k-mesh, these sums have 0.89 states per eV and atom at the Fermi level.", "The resistivity times λ is 21.3 × 10⁻¹⁶ Ω m² along c, 27.9 along b and 29.3 normal to the bc plane, with a harmonic mean of 25.6."]}, "run_times": {"this_property": ["r²SCAN single point with band energies, 11 runs (11 atoms, 144 k-points): from 18 s (bands at 70 k-points) to 1.7 min (bands at 1,352 k-points) on 16 vCPUs (AMD EPYC), summing to 11 min.", "BoltzTraP2, band interpolation and Boltzmann transport, 4 runs (11 atoms, 9 bands): from 3 s (70 irreducible k-points) to 9 s (1,352 irreducible k-points) on 4 vCPUs (AMD EPYC), summing to 19 s.", "BoltzTraP2, band interpolation and Boltzmann transport (11 atoms, 9 bands, 4,016 irreducible k-points): 2.2 min on 32 vCPUs (AMD EPYC).", "Together these used 4.2 vCPU-hours."]}}